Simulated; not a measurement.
{"material": "Ag(001) on OsB₂(110) (ruthenium diboride structure)", "family": "metal films on borides", "design": {"metal": "Ag(001)", "substrate": "OsB2(110)"}, "interface": "Ag(001) on OsB₂(110) (ruthenium diboride structure)", "metal_structure": "fcc", "model": "A clean film on a clean face, at 0 K. It is strained to a common cell with at least six of its atoms to a layer, and never to a smaller one or a multiple of that, even where the two lattices match, so it usually meets the face at many different sites. The work of adhesion is the work to part them, or twice the metal's surface energy if that is less. The contact angle follows from it by the Young–Dupré equation.", "method": "r²SCAN+rVV10 with PAW at 450 eV, in the DFT code. The learned potential PET-MAD searched for the face's reconstruction and the film's placing, and DFT relaxed the lowest that it found, with the ceramic's lower half held and the film's outer layers rigid. There is no dipole correction. Each material's crystal and surface energy, and an insulator's band edges, were calculated once beforehand, and aren't among this design's timed runs.", "check_against_measurements": {"summary": "The work of adhesion was compared with published wetting, mostly read at second hand (Samsonov 1973, Passerone 2006 and 2007, and others). Nearly all is of liquid drops, whose works were divided by 0.78, the median ratio of the liquids' measured tensions to the calculated surface energies. On 18 pairs, changes were 1.21 J/m² off, against 1.36 for predicting none. All 18 were calculated to wet fully, though 13 were measured at over 90°, perhaps on oxidised faces. Each value is then twice the metal's surface energy, whatever the substrate. With one disputed pair, Cu on TiB₂, the method is no better than predicting no change. The height is unchecked. Those pairs are all on TiB₂, ZrB₂ and HfB₂, so the other borides are unchecked, as are films of Sb, Bi and compounds.", "properties": {"work of adhesion": {"bar": "missed, with an error in a change of 1.21 J/m² where at most 0.45 was allowed, and 55% of signs right where 80% were needed", "least_change_taken_as_resolved": "1.3 J/m²"}}}, "work_of_adhesion_J_per_m2": 2.47, "work_to_part_J_per_m2": 2.47, "work_to_part_before_sides_relax_J_per_m2": 2.54, "work_to_part_by_PET_MAD_J_per_m2": 1.83, "given_back_as_sides_relax_J_per_m2": {"film": 0.02, "ceramic": 0.04}, "contact_angle_degrees": 25, "metal_surface_energy_J_per_m2": 1.29, "ceramic_surface_energy_mean_of_both_faces_J_per_m2": 2.48, "first_layer_above_highest_ceramic_atom_angstrom": 2.04, "first_layer_to_nearest_ceramic_atom": {"Ag–B": {"least_angstrom": 2.25, "mean_angstrom": 2.41, "film_atoms": 8, "film_atoms_near_the_least": 6, "near_means_within_angstrom": 0.35}, "Ag–Os": {"least_angstrom": 2.88, "mean_angstrom": 2.98, "film_atoms": 8, "film_atoms_near_the_least": 8, "near_means_within_angstrom": 0.35}}, "in_the_top_angstrom_of_a_cell_of_the_bare_face": "4 B and 2 Os", "area_angstrom2": 67.0, "film_principal_strains": [0.0596, -0.0483], "angle_as_laid_between_film_shortest_in_plane_bond_and_face_shortest_repeat_degrees": 0.0, "k_mesh": [5, 2, 1], "crystals": ["OsB₂ is indexed in Pmmn, with a = 2.871 Å, b = 4.674 Å, c = 4.071 Å, as DFT relaxed it. It started from the Crystallography Open Database's entry 1510804, which PET-MAD relaxed first."], "structure_relaxed_by_PET_MAD": {"cell_angstrom": [[-5.485, 0.0, 0.0], [0.0, -12.214, 0.0], [0.0, 0.0, 27.403]], "elements": ["B", "B", "B", "B", "B", "B", "Os", "Os", "Os", "Os", "Os", "Os", "B", "B", "B", "B", "B", "B", "B", "B", "B", "B", "B", "B", "Os", "Os", "Os", "Os", "Os", "Os", "B", "B", "B", "B", "B", "B", "B", "B", "B", "B", "B", "B", "Os", "Os", "Os", "Os", "Os", "Os", "B", "B", "B", "B", "B", "B", "B", "B", "B", "B", "B", "B", "Os", "Os", "Os", "Os", "Os", "Os", "B", "B", "B", "B", "B", "B", "Ag", "Ag", "Ag", "Ag", "Ag", "Ag", "Ag", "Ag", "Ag", "Ag", "Ag", "Ag", "Ag", "Ag", "Ag", "Ag", "Ag", "Ag", "Ag", "Ag", "Ag", "Ag", "Ag", "Ag", "Ag", "Ag", "Ag", "Ag", "Ag", "Ag", "Ag", "Ag"], "positions_angstrom": [[-1.711, -6.668, 5.5], [-1.711, -2.596, 5.5], [-1.711, -10.739, 5.5], [-4.453, -5.548, 5.5], [-4.453, -1.476, 5.5], [-4.453, -9.619, 5.5], [-2.544, -4.695, 5.966], [-2.544, -0.624, 5.966], [-2.544, -8.766, 5.966], [-5.286, -7.52, 5.967], [-5.286, -3.449, 5.967], [-5.286, -11.592, 5.967], [-0.574, -5.528, 6.246], [-0.574, -1.456, 6.246], [-0.574, -9.599, 6.246], [-3.316, -6.688, 6.247], [-3.316, -2.616, 6.247], [-3.316, -10.759, 6.247], [-0.205, -6.666, 7.864], [-0.205, -2.594, 7.864], [-0.205, -10.737, 7.864], [-2.948, -5.548, 7.864], [-2.948, -1.477, 7.864], [-2.948, -9.62, 7.864], [-0.978, -4.693, 8.377], [-0.978, -0.621, 8.377], [-0.978, -8.764, 8.377], [-3.72, -7.521, 8.376], [-3.72, -3.449, 8.376], [-3.72, -11.592, 8.376], [-4.494, -5.542, 8.829], [-4.494, -1.471, 8.829], [-4.494, -9.614, 8.829], [-1.752, -6.672, 8.829], [-1.752, -2.6, 8.829], [-1.752, -10.743, 8.829], [-4.167, -6.667, 10.33], [-4.162, -2.596, 10.34], [-4.169, -10.74, 10.331], [-1.426, -5.544, 10.331], [-1.419, -1.474, 10.341], [-1.424, -9.616, 10.331], [-4.952, -4.702, 10.791], [-4.939, -0.634, 10.817], [-4.951, -8.774, 10.793], [-2.211, -7.513, 10.792], [-2.199, -3.439, 10.817], [-2.212, -11.585, 10.79], [-2.982, -5.542, 11.277], [-2.972, -1.464, 11.307], [-2.977, -9.615, 11.269], [-0.236, -6.67, 11.272], [-0.231, -2.607, 11.309], [-0.241, -10.744, 11.279], [-2.618, -6.68, 12.842], [-2.604, -2.61, 12.855], [-2.608, -10.74, 12.833], [-5.351, -5.547, 12.829], [-5.345, -1.463, 12.852], [-5.361, -9.607, 12.838], [-3.388, -4.696, 13.206], [-3.373, -0.625, 13.284], [-3.387, -8.751, 13.189], [-0.649, -7.538, 13.19], [-0.635, -3.449, 13.286], [-0.648, -11.594, 13.208], [-1.464, -5.548, 13.636], [-1.45, -1.455, 13.64], [-1.468, -9.598, 13.662], [-4.212, -6.69, 13.66], [-4.194, -2.619, 13.64], [-4.209, -10.741, 13.633], [-7.545, -14.221, 15.767], [-7.501, -11.254, 15.72], [-7.419, -8.28, 15.677], [-7.509, -17.195, 15.753], [-10.289, -14.298, 15.768], [-10.248, -11.321, 15.751], [-10.161, -8.028, 15.679], [-10.247, -17.269, 15.719], [-8.869, -15.782, 17.83], [-8.868, -12.726, 17.821], [-8.848, -9.669, 17.744], [-8.834, -6.624, 17.773], [-6.126, -15.8, 17.822], [-6.126, -12.74, 17.83], [-6.091, -9.685, 17.772], [-6.106, -6.642, 17.743], [-7.478, -14.264, 19.865], [-7.478, -11.21, 19.865], [-7.478, -8.157, 19.865], [-7.478, -17.317, 19.865], [-10.22, -14.264, 19.865], [-10.22, -11.21, 19.865], [-10.22, -8.157, 19.865], [-10.22, -17.317, 19.865], [-8.849, -15.79, 21.902], [-8.849, -12.737, 21.902], [-8.849, -9.684, 21.902], [-8.849, -6.63, 21.902], [-6.106, -15.79, 21.902], [-6.106, -12.737, 21.902], [-6.106, -9.684, 21.902], [-6.106, -6.63, 21.902]]}, "structure_relaxed_by_DFT": {"cell_angstrom": [[-5.485, 0.0, 0.0], [0.0, -12.214, 0.0], [0.0, 0.0, 27.403]], "elements": ["B", "B", "B", "B", "B", "B", "Os", "Os", "Os", "Os", "Os", "Os", "B", "B", "B", "B", "B", "B", "B", "B", "B", "B", "B", "B", "Os", "Os", "Os", "Os", "Os", "Os", "B", "B", "B", "B", "B", "B", "B", "B", "B", "B", "B", "B", "Os", "Os", "Os", "Os", "Os", "Os", "B", "B", "B", "B", "B", "B", "B", "B", "B", "B", "B", "B", "Os", "Os", "Os", "Os", "Os", "Os", "B", "B", "B", "B", "B", "B", "Ag", "Ag", "Ag", "Ag", "Ag", "Ag", "Ag", "Ag", "Ag", "Ag", "Ag", "Ag", "Ag", "Ag", "Ag", "Ag", "Ag", "Ag", "Ag", "Ag", "Ag", "Ag", "Ag", "Ag", "Ag", "Ag", "Ag", "Ag", "Ag", "Ag", "Ag", "Ag"], "positions_angstrom": [[-1.711, -6.668, 5.5], [-1.711, -2.596, 5.5], [-1.711, -10.739, 5.5], [-4.453, -5.548, 5.5], [-4.453, -1.476, 5.5], [-4.453, -9.619, 5.5], [-2.544, -4.695, 5.966], [-2.544, -0.624, 5.966], [-2.544, -8.766, 5.966], [-5.286, -7.52, 5.967], [-5.286, -3.449, 5.967], [-5.286, -11.592, 5.967], [-0.574, -5.528, 6.246], [-0.574, -1.456, 6.246], [-0.574, -9.599, 6.246], [-3.316, -6.688, 6.247], [-3.316, -2.616, 6.247], [-3.316, -10.759, 6.247], [-0.205, -6.666, 7.864], [-0.205, -2.594, 7.864], [-0.205, -10.737, 7.864], [-2.948, -5.548, 7.864], [-2.948, -1.477, 7.864], [-2.948, -9.62, 7.864], [-0.978, -4.693, 8.377], [-0.978, -0.621, 8.377], [-0.978, -8.764, 8.377], [-3.72, -7.521, 8.376], [-3.72, -3.449, 8.376], [-3.72, -11.592, 8.376], [-4.494, -5.542, 8.829], [-4.494, -1.471, 8.829], [-4.494, -9.614, 8.829], [-1.752, -6.672, 8.829], [-1.752, -2.6, 8.829], [-1.752, -10.743, 8.829], [-4.172, -6.662, 10.318], [-4.172, -2.589, 10.325], [-4.172, -10.733, 10.316], [-1.43, -5.554, 10.317], [-1.429, -1.483, 10.325], [-1.429, -9.624, 10.317], [-4.956, -4.692, 10.781], [-4.949, -0.62, 10.805], [-4.954, -8.763, 10.789], [-2.211, -7.523, 10.789], [-2.207, -3.452, 10.804], [-2.213, -11.594, 10.78], [-2.98, -5.553, 11.275], [-2.976, -1.473, 11.291], [-2.976, -9.626, 11.269], [-0.234, -6.661, 11.269], [-0.234, -2.599, 11.291], [-0.238, -10.733, 11.275], [-2.63, -6.681, 12.85], [-2.63, -2.612, 12.847], [-2.629, -10.749, 12.837], [-5.371, -5.537, 12.838], [-5.372, -1.461, 12.848], [-5.373, -9.606, 12.85], [-3.4, -4.698, 13.179], [-3.398, -0.629, 13.234], [-3.402, -8.765, 13.179], [-0.66, -7.522, 13.18], [-0.656, -3.444, 13.234], [-0.659, -11.588, 13.179], [-1.462, -5.555, 13.652], [-1.46, -1.465, 13.662], [-1.472, -9.613, 13.677], [-4.215, -6.675, 13.674], [-4.203, -2.607, 13.661], [-4.205, -10.731, 13.652], [-7.525, -14.258, 15.774], [-7.518, -11.285, 15.696], [-7.457, -8.272, 15.66], [-7.523, -17.242, 15.758], [-10.268, -14.267, 15.776], [-10.263, -11.282, 15.754], [-10.199, -8.033, 15.658], [-10.262, -17.237, 15.697], [-8.883, -15.789, 17.814], [-8.879, -12.721, 17.783], [-8.874, -9.665, 17.716], [-8.867, -6.63, 17.753], [-6.138, -15.802, 17.785], [-6.14, -12.734, 17.813], [-6.124, -9.68, 17.752], [-6.132, -6.644, 17.717], [-7.501, -14.262, 19.811], [-7.501, -11.208, 19.811], [-7.501, -8.155, 19.811], [-7.501, -17.315, 19.811], [-10.243, -14.262, 19.811], [-10.243, -11.208, 19.811], [-10.243, -8.155, 19.811], [-10.243, -17.315, 19.811], [-8.872, -15.789, 21.848], [-8.872, -12.735, 21.848], [-8.872, -9.682, 21.848], [-8.872, -6.628, 21.848], [-6.129, -15.789, 21.848], [-6.129, -12.735, 21.848], [-6.129, -9.682, 21.848], [-6.129, -6.628, 21.848]]}, "run_times": ["search of a film's placings with PET-MAD (104 atoms): 46 s on 16 vCPUs (Intel Xeon).", "r²SCAN+rVV10 relaxation of a slab, 5 runs (32 to 104 atoms): 32 to 225 s each on 16 vCPUs (AMD EPYC, Intel Xeon)."]}